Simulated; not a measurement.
{"formula": "SrTl", "space_group": "Pm-3m", "property": "plasma frequency and Fermi velocity", "method": {"name": "r²SCAN", "program": "The DFT code and BoltzTraP2 26.3.1", "known_error": "In our tests on 28 metals, its plasma frequencies missed the measured ones by 13% in the median and were mostly too high, most of all in the magnets Fe and FeSn, at 1.7 and 2.6 times the measured."}, "notes": ["BoltzTraP2 interpolated the bands from 140 irreducible k-points. The sums over the Fermi surface are at 300 K, without spin–orbit coupling. The plasma frequency is Drude's, unscreened. All electrons are taken to have one mean free path λ, which isn't calculated. Correlations that make electrons heavier are left out."], "caution": "The crystal's structure or ground state is in some doubt; see the notes after the results.", "structure": {"cell": {"a": 4.065}, "sites": [["Sr", "1a", 0, 0, 0], ["Tl", "1b", 0.5, 0.5, 0.5]], "relaxed_in": "r²SCAN", "starting_structure": "a measured one from the Crystallography Open Database"}, "values": {"plasma_frequency_eV": 5.88, "rms_fermi_velocity_1e5_m_per_s": 9.25, "resistivity_times_mean_free_path_1e-16_ohm_m2": 13.6}, "ground_state": {"method": "r²SCAN", "program": "dft", "energy_above_hull_meV_per_atom": 0, "magnetic_order": "none"}, "notes_on_the_results": {"notes": ["On their own k-mesh, these sums have 0.52 states per eV and atom at the Fermi level.", "The remaining notes are on the crystal's structure and ground state.", "Learned potentials relaxed some other structures of this formula and put them higher, and DFT didn't calculate them, so one may still be lower."]}, "run_times": {"this_property": ["r²SCAN single point with band energies, 3 runs (2 atoms, 686 k-points): from 5 s (bands at 55 k-points) to 8 s (bands at 320 k-points) on 4 vCPUs (AMD EPYC), summing to 20 s.", "BoltzTraP2, band interpolation and Boltzmann transport, 2 runs (2 atoms, 3 bands): 7 s (55 irreducible k-points) and 7 s (140 irreducible k-points) on 4 vCPUs (Intel Xeon).", "Together these used 2.3 vCPU-minutes."]}}